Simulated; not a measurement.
{"formula": "CdCr2Se4", "space_group": "Fd-3m", "property": "the electronic and static permittivities, Born charges and optical vibrations at Γ", "method": {"name": "the dielectric response, starting from the crystal as relaxed in r²SCAN0", "program": "our DFT code", "run_in": "PBEsol+U", "as_run": ["Perturbation theory here doesn't take r²SCAN0 with spin, so the crystal was relaxed again in PBEsol+U, with a U of 2.8 eV on Cr. Its cell is then 0.7% smaller, and its gap on the k-mesh is 0.28 eV."], "in_general": "Perturbation theory gives the electronic permittivity and Born charges, without dispersion corrections. Where it can't take the ground state's functional, the crystal is relaxed in another. Harmonic vibrations give the ions' part. Against measurements, r²SCAN's electronic permittivity was typically 5% off (HSE06's 2%), at worst 31% high or 66% low, and the top frequency 3%. Across 120 crystals, r²SCAN's static permittivity was typically 4% off below 20, and 21% above. Our DFT code gives the electrons' response and force constants. A repeat uses VASP. Our own scripts take slopes where VASP gives only forces or Berry phases, impose symmetry and sum rules, find the modes, and apply Gonze and Lee's formulas.", "caveats": ["In our tests on other crystals, without a U, PBEsol's electronic permittivity was typically 10% above measurement, and more at narrow gaps."]}, "notes": ["Our DFT code calculated the response to a field and the vibrations at Γ by perturbation theory in PBEsol+U, for the relaxed crystal, in its magnetic order."], "values": {"electronic_permittivity": 11.93, "static_permittivity": 13.8, "refractive_index": 3.454, "birefringence": 0, "lowest_optical_vibration_at_Γ_in_cm⁻¹": 77, "highest_vibration_at_Γ_without_the_longitudinal_shift_in_cm⁻¹": 293, "highest_vibration_at_Γ_with_the_longitudinal_shift_in_cm⁻¹": 293}, "structure": {"origin_choice": 2, "cell": {"a": 10.788}, "sites": [["Cd", "8a", 0.125, 0.125, 0.125], ["Cr", "16d", 0.5, 0.5, 0.5], ["Se", "32e", 0.2643, 0.2643, 0.2643]], "relaxed_in": "r²SCAN0", "starting_structure": "a measured one from the Crystallography Open Database"}, "notes_on_the_results": {"notes": ["Perturbation theory here doesn't take r²SCAN0 with spin, so the crystal was relaxed again in PBEsol+U, with a U of 2.8 eV on Cr. Its cell is then 0.7% smaller, and its gap on the k-mesh is 0.28 eV. In our tests on other crystals, without a U, PBEsol's electronic permittivity was typically 10% above measurement, and more at narrow gaps.", "Electronic permittivity ε∞, with the ions held: 11.93. Well below the gap and above the vibrations, the mean gives a refractive index of 3.454.", "Born charges in e, as means over directions: Cd +2.18, Cr +1.53 (principal values +0.80, +0.80 and +2.99), Se −1.31.", "Static permittivity, with the ions free and the cell held: 13.8. Of the 1.91 that the ions add to the mean, 0.92 comes from the vibration at 272 cm⁻¹ (kinetic energy 75% Cr and 25% Se), 0.69 from that at 77 cm⁻¹ (47% Cd, 41% Se and 12% Cr) and 0.30 from that at 179 cm⁻¹ (52% Se, 31% Cd and 17% Cr). The polar vibrations' mean frequency, weighted by what each adds and taken over inverse squares, is 118 cm⁻¹.", "Optical vibrations at Γ, without the longitudinal shift, in cm⁻¹: 77* (×3), 81 (×3), 83 (×3), 136 (×2), 137 (×3), 147 (×2), 158 (×3), 179* (×3), 204, 207 (×3), 221, 241 (×2), 249 (×3), 272* (×3), 285* (×3), 293. Those marked * are infrared-active. The lowest one's kinetic energy is 47% Cd, 41% Se and 12% Cr, and the highest one's 91% Cr. With the field that a long polar wave brings, the polar vibrations reach 285 cm⁻¹ at most, so the highest frequency is still the 293 of one that isn't polar."]}, "run_times": {"this_calculation": ["Our DFT code, PBEsol+U single point, 14 runs (14 atoms, spin-polarised): from 3 s (16 k-points, light settings) to 39 s (128 k-points) on 4 vCPUs, summing to 4.8 min.", "Our DFT code, PBEsol+U search for the lowest filling of the orbitals, 2 runs (14 atoms, 2×2×2 k-mesh, spin-polarised, light settings): 4 to 8 s each on 4 vCPUs.", "Our DFT code, PBEsol+U relaxation (14 atoms, 4×4×4 k-mesh, spin-polarised, 4 steps): 2.0 min on 4 vCPUs (AMD EPYC).", "Our DFT code, PBEsol+U single point with band energies, 2 runs (14 atoms, 5×5×5 k-mesh, spin-polarised): 19 s (bands at 19 k-points) and 26 s (bands at 33 k-points) on 4 vCPUs (AMD EPYC).", "Our DFT code, PBEsol+U DFPT Γ-point phonons, permittivity and Born charges with their ground state (14 atoms, 5×5×5 k-mesh, 10×10×10 k-mesh for the field's response in a reduced basis, spin-polarised): 5.1 min on 32 vCPUs (AMD EPYC).", "Together these used 3.2 vCPU-hours."]}}